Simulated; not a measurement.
{"formula": "Y2Mo3O12", "space_group": "Pba2", "property": "point defect", "of": {"defect": "N on O's site", "site": ["O", "4c", 0.0065, 0.3726, 0.4284]}, "method": {"name": "r²SCAN supercell at one k-point, searched from several starting structures in PBEsol, corrected for its size, and set against HSE06's band edges", "program": "VASP 6.6.1, with our DFT code for the band edges and the permittivity, and pydefect 0.10.1 for the correction", "known_error": "Twenty-four acceptors' levels were 0.26 eV from measured ones on average, and mostly too deep; formation energies were 0.5 eV off for Schottky and Frenkel pairs, nearly all in halides, and a like calculation of neutral oxygen vacancies was 0.8 eV off."}, "notes": ["N₂ and O₂ are taken as no richer than at 1000 K and 1 bar, and all else is at 0 K.", "Each charge's spin was chosen at a k-point that splits degenerate levels, and in PBEsol unless another came close there, so a higher one may be the true one. Only the nearest neighbours are listed, so longer bonds may be left out. In such a compound of Mo, HSE06's gap may be too wide as well as too narrow, and the levels' depths err with it. The edges' error also passes into the formation energies of charged states, and of those with a shallow or localised carrier.", "The remaining notes are on the crystal's structure and ground state.", "A real form can lie above another if it is made at high pressure or temperature. DFT can also misrank two forms, as r²SCAN puts rutile above anatase, and hcp Co above bcc.", "In a wide-gap oxide of Ti, V, Nb, Ta, Mo or W, the gap in r²SCAN is typically 0 to 15% below the measured edge of absorption, by our tests."], "caution": "Some of these results are doubtful; see the notes after them.", "structure": {"cell": {"a": 10.319, "b": 10.353, "c": 10.601}, "sites": [["Y", "4c", 0.0067, 0.1876, 0], ["Y", "4c", 0.1878, 0.5038, 0.4744], ["Mo", "4c", 0.0026, 0.7937, 0.38], ["Mo", "4c", 0.205, 0.5119, 0.0936], ["Mo", "4c", 0.2422, 0.7563, 0.7368], ["O", "4c", 0.0065, 0.3726, 0.4284], ["O", "4c", 0.0224, 0.1951, 0.2166], ["O", "4c", 0.1188, 0.1168, 0.4566], ["O", "4c", 0.1141, 0.3854, 0.0278], ["O", "4c", 0.122, 0.8291, 0.8306], ["O", "4c", 0.1279, 0.9945, 0.0476], ["O", "4c", 0.1446, 0.1807, 0.837], ["O", "4c", 0.1546, 0.665, 0.0419], ["O", "4c", 0.1589, 0.8475, 0.4185], ["O", "4c", 0.1695, 0.6421, 0.6363], ["O", "4c", 0.1823, 0.3746, 0.6427], ["O", "4c", 0.1921, 0.5105, 0.2583]], "relaxed_in": "r²SCAN", "starting_structure": "a measured one from the Crystallography Open Database"}, "values": {"host_band_gap_eV": 5.03, "stable_charges": [1, 0, -1], "transition_levels": [{"charges": "+1/0", "above_valence_band_eV": 0.94, "below_conduction_band_eV": 4.09}, {"charges": "0/-1", "above_valence_band_eV": 2.34, "below_conduction_band_eV": 2.69}], "formation_energy_with_fermi_level_at_valence_band_top_eV": {"+1": 2.57, "0": 3.51, "-1": 5.85}, "formation_energy_with_fermi_level_in_mid_gap_eV": 3.34, "growth_for_these_energies": {"favours_the_defect": "most", "chemical_potentials_from_elements_at_0_K_eV": {"N": -1.03, "O": -2.37}, "in_equilibrium_with": ["N₂ gas at 1000 K and 1 bar", "solid Y₂MoO₆ from the Materials Project", "solid MoO₂ from the Materials Project"]}, "unpaired_electrons": {"+1": 2, "0": 1, "-1": 0}, "capture_of_a_carrier": {"charge_before": 0, "captures": "electron", "zero_phonon_line_eV": 2.69, "relaxation_energy_eV": 1.02, "mean_phonon_energy_meV": 71, "huang_rhys_factor": 14.3, "classical_barrier_to_nonradiative_capture_eV": 0.68, "emission_peak_if_radiative_eV": 1.67, "emission_width_at_300_K_eV": 0.68}}, "ground_state": {"method": "r²SCAN", "program": "our DFT code", "energy_above_hull_meV_per_atom": 7, "magnetic_order": "none"}, "notes_on_the_results": {"notes": ["Charges from +1 to −1 were calculated, in a supercell of 68 atoms whose images lie 10.3 Å apart. There, at one mean-value k-point, away from Γ, VASP relaxed eleven defect structures with PBEsol, and then, with r²SCAN, the best at each charge that the defect held. A relaxation stops, often at its first step in the second functional, once it is predicted to gain under 4 meV more in the first or 8 meV in the second, and that gain is counted. One that runs out of steps may have up to 50 meV left. The size correction (after Kumagai and Oba) uses a static permittivity of 8.2 to 8.4 by axis. Of three sites it is on the one that is lowest at a charge of −1, by 0.12 and 0.52 eV in PBEsol. Its other charges were started only there, and on another site its levels may differ. Of the twelve sites that O has, only three were calculated.", "Aligned by the mean electrostatic potential, HSE06's valence-band top lies 0.70 eV below r²SCAN's, and its conduction-band bottom 0.36 eV above r²SCAN's, whose gap is 3.97 eV with the supercell's settings. Unless it is said below, a deep level stays put while those edges move, so its depth changes by that edge's shift.", "At a charge of −1, it has 1 Mo at 1.76 Å and 2 Y at 2.32 to 2.37 Å, where O had 1 Mo at 1.80 Å and 2 Y at 2.36 to 2.43 Å. At a charge of 0, with one unpaired electron and 63% of the atoms' spin on one N, it has 1 Mo at 1.86 Å and 2 Y at 2.42 to 2.46 Å, where O had 1 Mo at 1.80 Å and 2 Y at 2.36 to 2.43 Å. At a charge of +1, with two unpaired electrons and 56% of the atoms' spin on one N, it has 1 Mo at 1.93 Å and 2 Y at 2.52 to 2.59 Å, where O had 1 Mo at 1.80 Å and 2 Y at 2.36 to 2.43 Å.", "At a charge of 0 the defect can capture an electron from the conduction-band bottom, which frees 2.69 eV. The atoms then move, by 2.6 amu^½ Å in mass-weighted distance, and give 1.02 eV to phonons, so the emission peaks at 1.67 eV. Of that relaxation, 0.33 eV is the correction for the cell's size, mostly for the ions' polarisation beyond it. The motion and its forces are only those within the cell. By the forces that set off that motion, the phonons' mean energy is 71 meV, and so the Huang–Rhys factor is 14. That makes the band 0.64 eV wide at half its height in the cold, and 0.68 eV at 300 K. The two states' parabolas cross 0.68 eV up, which is the classical barrier to capture without light. Any error in HSE06's gap passes into these energies. Stiff modes rule the phonons' mean energy, so the Huang–Rhys factor is a lower bound. The electron is taken from its band's edge, though by this method it first traps itself in this crystal, by 0.75 eV, which would lower the zero-phonon line by as much. In our tests in GaN, this method's emission peaks were 0.15 to 0.9 eV too low.", "The remaining notes are on the crystal's structure and ground state.", "The crystal lies 7 meV per atom above another structure of this formula, one built by analogy with a form of Sm₂Mo₃O₁₂, in space group C2/c."]}, "run_times": {"this_property": ["Our DFT code, r²SCAN single point (68 atoms, 3×3×3 k-mesh): 26 s on 16 vCPUs (AMD EPYC).", "Our DFT code, HSE06 single point with band energies (68 atoms, 4 k-points, bands at 2 k-points): 5.6 min on 32 vCPUs (AMD EPYC).", "Our DFT code, r²SCAN single point with band energies (68 atoms, 3×3×3 k-mesh, bands at 4 k-points): 28 s on 16 vCPUs (AMD EPYC).", "Our DFT code, r²SCAN DFPT Γ-point phonons, permittivity and Born charges with their ground state (68 atoms, 3×3×3 k-mesh, further k-points of its own for the field's response): 20 min on 16 vCPUs (AMD EPYC).", "pydefect, finite-size charge corrections, 13 runs: 2 to 4 s each on 4 vCPUs, summing to 30 s.", "Its runs, timed or not, include those on the perfect crystal, and any on an element, but not those behind its hull of competing phases."]}}